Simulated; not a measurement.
{"formula": "NdVO4", "space_group": "I4_1/amd", "property": "the optical frequencies, with the atoms that move in each", "method": {"name": "lattice dynamics at Γ, starting from the crystal as relaxed in optB86b-vdW", "program": "VASP 6.6.1", "run_in": "optB86b-vdW", "as_run": ["VASP calculated the vibrations at Γ from displacements in optB86b-vdW, for the relaxed crystal."], "in_general": "The harmonic frequencies at the zone centre of the primitive cell are calculated in the ground state's own method and magnetic order, for a metal or an insulator. They leave out the longitudinal shift, anharmonicity and the rest of the zone, so they can't show that a crystal is stable. Against 15 or more crystals' measurements, r²SCAN's and HSE06's highest frequency was typically 2 or 3% off, more if soft. Our DFT code gives the force constants, or VASP the forces on displaced atoms, from which our own scripts take them. The scripts impose the crystal's symmetry and the acoustic sum rule, and find the modes.", "caveats": ["Our PAW files hold the 4f electrons of Nd in the core, as those of a trivalent ion, so its 4f moments and levels are left out unless a method treats that shell by name."]}, "notes": ["VASP calculated the vibrations at Γ from displacements in optB86b-vdW, for the relaxed crystal."], "values": {"lowest_optical_vibration_at_Γ_in_cm⁻¹": 72, "highest_vibration_at_Γ_without_the_longitudinal_shift_in_cm⁻¹": 874}, "structure": {"origin_choice": 2, "cell": {"a": 7.36, "c": 6.439}, "sites": [["Nd", "4a", 0, 0.75, 0.125], ["V", "4b", 0, 0.25, 0.375], ["O", "16h", 0, 0.0698, 0.2055]], "relaxed_in": "optB86b-vdW", "starting_structure": "a measured one from the Crystallography Open Database"}, "notes_on_the_results": {"notes": ["Optical vibrations at Γ in cm⁻¹, each with the element that has the largest share of its kinetic energy: 72 (100% O), 113 (×2, 54% Nd), 126 (86% Nd), 153 (×2, 57% O), 153 (100% O), 166 (×2, 40% O), 223 (45% O), 243 (×2, 62% O), 243 (50% O), 257 (100% O), 264 (×2, 91% O), 296 (×2, 77% O), 325 (100% O), 368 (×2, 89% O), 377 (100% O), 439 (68% O), 442 (100% O), 465 (77% O), 773 (×2, 67% O), 798 (62% O), 804 (67% O), 811 (×2, 69% O), 864 (100% O), 874 (100% O). In a polar crystal these are the transverse frequencies.", "Each element's frequency in cm⁻¹, if one of its atoms moved in every primitive cell, all in step, with the other atoms held, as a root mean square over sites and directions: Nd 146, V 501 and O 482. The root mean square of all the frequencies at Γ, with the three acoustic ones as zero, is 447 cm⁻¹."]}, "run_times": {"this_calculation": ["VASP, optB86b-vdW forces in one displaced cell for Γ phonons, 8 runs (12 atoms, 5×5×5 k-mesh): 2.1 to 5.2 min each on 16 vCPUs, summing to 26 min."]}}